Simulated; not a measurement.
{"formula": "Cr2MnGa", "space_group": "Imm2", "property": "electric field gradients and quadrupole couplings", "method": {"name": "r²SCAN", "program": "dft", "known_error": "In our tests on 74 crystals, none a known magnet or with a U, 83 quadrupole couplings lay typically 10% from the measured ones, but small ones can be far off, and in four salts with nearly degenerate d orbitals Fe's Mössbauer splittings were mostly 1.6 to 3 times too large."}, "notes": ["The gradients are for atoms at rest. Vzz is the tensor's principal value of largest size. A coupling is the size of eQVzz/h, for the isotope's tabulated quadrupole moment Q (Stone, IAEA, INDC(NDS)-0833, 2021). A site's number counts its element's sites in the structure's order.", "The gradients are those of the magnetic state, whose order, uneven filling of the orbitals or slight distortion can give a site a gradient or an asymmetry that the structure's symmetry forbids. Where it makes a site's atoms differ, the largest is given. An NQR line leaves out the hyperfine field of that order, which would split it.", "The remaining notes are on the crystal's structure and ground state.", "r²SCAN puts the magnetic metals Cr, Fe and Co too low in energy beside many of their compounds, so one that has been made can seem unstable, most of all where that element is among its competing phases.", "r²SCAN can give a metal moments that are too large, or that the real one lacks, and can choose the wrong order.", "r²SCAN's large moments on Cr made several metals' volumes over 5% too large in our tests."], "caution": "Some of these results are doubtful; see the notes after them.", "structure": {"cell": {"a": 3.153, "b": 4.228, "c": 8.432}, "sites": [["Cr", "2a", 0, 0, 0], ["Cr", "2b", 0, 0.5, 0.2558], ["Mn", "2a", 0, 0, 0.51], ["Ga", "2b", 0, 0.5, 0.7591]], "relaxed_in": "r²SCAN", "starting_structure": "a calculated one from the Open Quantum Materials Database"}, "values": {"sites": {"Cr1": {"Vzz_1e21_V_per_m2": -0.49, "asymmetry": 0.14, "isotope": "53Cr", "quadrupole_coupling_size_MHz": 1.77, "highest_NQR_line_MHz": 0.887}, "Cr2": {"Vzz_1e21_V_per_m2": -0.89, "asymmetry": 0.67, "isotope": "53Cr", "quadrupole_coupling_size_MHz": 3.22, "highest_NQR_line_MHz": 1.73}, "Mn": {"Vzz_1e21_V_per_m2": -1.11, "asymmetry": 0.57, "isotope": "55Mn", "quadrupole_coupling_size_MHz": 8.83, "highest_NQR_line_MHz": 2.51}, "Ga": {"Vzz_1e21_V_per_m2": -1.87, "asymmetry": 0.62, "Vzz_axis": "along b", "isotope": "69Ga", "quadrupole_coupling_size_MHz": 7.74, "highest_NQR_line_MHz": 4.11}}}, "ground_state": {"method": "r²SCAN", "program": "dft", "energy_above_hull_meV_per_atom": 44, "magnetic_order": "antiferromagnetic", "kind_of_order_is_decided_in_this_method": false}, "notes_on_the_results": {"notes": ["By Löwdin's projections, Ga's p orbital along the axis of Vzz holds 0.99 electrons, and the two across it 0.91 each on average. These counts move charge from anions to cations, so they compare only between sites with like neighbours, and to about 0.03 electron. In our tests an imbalance of under 0.2 electron followed the gradient poorly.", "At Cr1, Cr2 and Mn, a coarser mesh of k-points may change the gradient by up to a quarter, or by 0.04 × 10²¹ V/m² where it is small.", "The remaining notes are on the crystal's structure and ground state.", "The crystal's relaxation began in space group F-43m with 4 atoms in the primitive cell, and didn't keep that symmetry.", "The magnetic order is undecided, since the runs disagree on how the lowest states rank."]}, "run_times": {"this_property": ["r²SCAN single point with electric field gradients, 2 runs (8 atoms, spin-polarised): 86 s (1,650 k-points) and 2.7 min (3,458 k-points) on 16 vCPUs (AMD EPYC).", "r²SCAN single point (8 atoms, 780 k-points, spin-polarised): 58 s on 16 vCPUs (AMD EPYC).", "Together these used 82 vCPU-minutes."]}}